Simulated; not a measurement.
{"formula": "CsIn2TiI6", "space_group": "Cm", "property": "magnetic ordering temperature, exchange couplings and magnons", "method": {"name": "r²SCAN+U+rVV10 (U = 1.4 eV on Ti) fit to collinear orders' energies, with a classical Monte Carlo", "program": "The DFT code and UppASD 6.0.2", "known_error": "On oxides and fluorides with a U it was mostly too low, and came within a quarter of the measured ordering temperature for 7 of 9 in our first test but only 1 of 11 in a second, where it gave 0.1 to 2 times the measured one, and it was far too high for a ferromagnetic iodide."}, "notes": ["These values belong to the calculated collinear order, which may well not be the real one, and another order would have others.", "The couplings are from the energies of collinear orders, with the relaxed crystal held. 10 runs were made, in cells of up to 40 atoms. The k-meshes have 12 to 32 points.", "The Curie–Weiss temperature is much rougher than an ordering temperature, and can have the wrong sign where couplings compete.", "With the same couplings, quantum spins S would have mean-field and Curie–Weiss temperatures (S + 1)/S times as large as these classical ones.", "With a U the couplings and magnons may still be too strong. Classical spins order too low, which can hide that in the temperature.", "The values leave out spin–orbit coupling.", "The remaining notes are on the crystal's structure and ground state.", "In our tests on five chlorides and bromides, the gap in r²SCAN with a U was up to 1.5 eV too narrow.", "r²SCAN+U+rVV10 can choose the wrong magnetic order, or give one to a crystal that really has none.", "A U can give moments to a compound with one d electron that really has none, as it does the metal SrVO₃, and VO₂, whose ions really pair.", "With a U, an order of the d orbitals can distort a crystal far more than it really does."], "caution": "Some of these results are doubtful; see the notes after them.", "structure": {"cell": {"a": 12.856, "b": 9.69, "c": 8.263, "beta": 129.32}, "sites": [["Cs", "2a", 0, 0, 0], ["In", "4b", 0.021, 0.3329, 0.4769], ["Ti", "2a", 0.2917, 0, 0.7931], ["I", "2a", 0.5593, 0, 0.1035], ["I", "2a", 0.9995, 0, 0.4803], ["I", "4b", 0.254, 0.2182, 0.9893], ["I", "4b", 0.2952, 0.2072, 0.5519]], "relaxed_in": "r²SCAN+U+rVV10 (U = 1.4 eV on Ti)", "starting_structure": "a calculated one from the Alexandria database"}, "values": {"neel_temperature_K": null}, "ground_state": {"method": "r²SCAN+U+rVV10", "program": "dft", "energy_above_hull_meV_per_atom": 27, "magnetic_order": "antiferromagnetic", "kind_of_order_is_decided_in_this_method": false}, "notes_on_the_results": {"notes": ["The fit is too poor for any of the figures below to be given as a value. Such a misfit comes from couplings of more than two spins, from orbitals that are filled differently in different orders, or from longer couplings than could be fitted.", "They are fitted to E = −Σ J e·e over pairs of unit vectors, so a positive J favours parallel spins. There are 3 couplings, out to 8.3 Å, which take in those of longer bonds. Of the couplings, 1 is too small to tell from none, and taken as none. The fit misses the energies by 0.14 meV per spin, where those energies span 1.1 meV per spin. The spins are Ti 1.0 μB, by the orders' net moments.", "The chief couplings in meV, each with the first atom's number of such neighbours and how their spins lie: Ti–Ti −0.13 (4 at 8.11 Å, opposed), −0.24 (2 at 8.26 Å, opposed).", "All of one atom's couplings add up to: Ti +1.00 meV. In such a sum each counts as positive where it favours this order. In the model, parallel spins lie 1.0 meV per spin above this order, with the structure held.", "In the model this order is stable against every small turn, so no spiral, canting or other order lies lower.", "In a classical Monte Carlo (UppASD) it orders at 2.7 K, against 3.9 K in mean field. The order's stiffness depends on distant couplings, which stand in for all longer ones, so the Monte Carlo's figure is rough. The Curie–Weiss temperature is −3.9 K for these classical spins.", "Magnons, by UppASD's linear spin-wave theory without anisotropy: their band is 2.0 meV wide, and long waves travel at 2.1 km/s in the fastest direction and 0.93 in the slowest. But the long waves depend too much on distant couplings for that to be given as a value.", "The remaining notes are on the crystal's structure and ground state.", "The crystal's relaxation began in space group R3 with 10 atoms in the primitive cell, and didn't keep that symmetry.", "The magnetic order is undecided, since the lowest states are too close to rank with confidence. The spins lie 8.0 Å or more apart and hardly couple, so they would be paramagnetic at all but the lowest temperatures.", "The gap depends on the order: in r²SCAN+U+rVV10 and on the same k-points, another state, with a net moment of 1.0 μB per formula unit, has a gap that is 0.12 eV narrower."]}, "run_times": {"this_property": ["r²SCAN+U+rVV10 single point, 10 runs (spin-polarised): from 40 s (20 atoms, 32 k-points) to 2.6 min (40 atoms, 18 k-points) on 16 vCPUs (Intel Xeon), summing to 18 min.", "UppASD, classical Heisenberg Monte Carlo temperature scan with the model's ground state and spin waves (2 spins and 6 couplings per cell, supercells of some thousands of spins): 14 s on 16 vCPUs (Intel Xeon).", "Together these used 4.9 vCPU-hours."]}}